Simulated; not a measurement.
{"series": "Ions by the loss of F from SnF(NH2)ₙ, in the gas", "what_changes": "the number of NH2 ligands, n", "about": "These values are gathered from the members' own records, and the series may have further members that aren't given here. A pair of members is compared in the methods that have both. The methods disagree on it if two put it in opposite orders, each by more than any stated margin, and it's otherwise too close to tell if one is within that margin. Signs are counted likewise. A percentage is null where the mean size is within the margin. Agreement between methods doesn't show that they're right.", "quantities": [{"quantity": "the threshold at 0 K of dissociative attachment, with the electron on what is lost, in eV", "methods_and_checks": ["A threshold is the least energy that an electron has to bring for the parts at rest, with no barrier or resonance calculated, and a negative one means that the step gives out energy. Single points in PySCF, in a triple-zeta basis with diffuse functions (quadruple zeta for CCSD(T)), on ωB97X-D3(BJ) structures, with a shared spin–orbit shift and, unless the value is vertical, zero-point energy. A member may never have been made. Each ion has the lowest form that any start reached. Other isomers weren't searched for, and may lie lower. Thresholds of attachment aren't checked against measurements."], "members": [{"member": "e⁻ + SnF → Sn + F⁻", "note": "One determinant may give only part of the spin–orbit lowering of the free Sn, so thresholds that produce it may be too high.", "ωB97M-V": 1.59, "PBE0-D3(BJ)": 1.6, "r²SCAN-D4": 1.69, "B2GP-PLYP-D3(BJ)": 1.55, "CCSD(T)": 1.55}, {"member": "e⁻ + SnF(NH2) → Sn(NH2) + F⁻", "ωB97M-V": 1.9, "PBE0-D3(BJ)": 1.88, "r²SCAN-D4": 1.96, "B2GP-PLYP-D3(BJ)": 1.86, "CCSD(T)": 1.91}, {"member": "e⁻ + SnF(NH2)2 → Sn(NH2)2 + F⁻", "ωB97M-V": -0.21, "PBE0-D3(BJ)": -0.07, "r²SCAN-D4": 0.07, "B2GP-PLYP-D3(BJ)": -0.3, "CCSD(T)": -0.22}, {"member": "e⁻ + SnF(NH2)3 → Sn(NH2)3 + F⁻", "ωB97M-V": 1.7, "PBE0-D3(BJ)": 1.61, "r²SCAN-D4": 1.57, "B2GP-PLYP-D3(BJ)": 1.62, "CCSD(T)": 1.77}], "agreement": {"margin": 0.05, "all methods": {"on_each_member's_sign": {"agree": 3, "disagree": 1}, "on_each_pair's_order": {"agree": 5, "disagree": 1}}, "PBE0-D3(BJ) against ωB97M-V": {"on_each_member's_sign": {"agree": 4, "disagree": 0}, "on_each_pair's_order": {"agree": 5, "disagree": 0, "too_close_to_tell": 1}, "mean_difference": 0.01, "mean_absolute_difference_as_percent_of_the_mean_size": 4.8, "mean_absolute_difference_in_changes_between_members_as_percent_of_their_mean_size": 11.2}, "r²SCAN-D4 against ωB97M-V": {"on_each_member's_sign": {"agree": 3, "disagree": 1}, "on_each_pair's_order": {"agree": 5, "disagree": 1}, "mean_difference": 0.0775, "mean_absolute_difference_as_percent_of_the_mean_size": 10.6, "mean_absolute_difference_in_changes_between_members_as_percent_of_their_mean_size": 19.7}, "B2GP-PLYP-D3(BJ) against ωB97M-V": {"on_each_member's_sign": {"agree": 4, "disagree": 0}, "on_each_pair's_order": {"agree": 6, "disagree": 0}, "mean_difference": -0.0625, "mean_absolute_difference_as_percent_of_the_mean_size": 4.6, "mean_absolute_difference_in_changes_between_members_as_percent_of_their_mean_size": 3.0}, "CCSD(T) against ωB97M-V": {"on_each_member's_sign": {"agree": 4, "disagree": 0}, "on_each_pair's_order": {"agree": 6, "disagree": 0}, "mean_difference": 0.0075, "mean_absolute_difference_as_percent_of_the_mean_size": 2.4, "mean_absolute_difference_in_changes_between_members_as_percent_of_their_mean_size": 5.4}}}, {"quantity": "the threshold at 0 K of dissociative ionisation, in eV", "methods_and_checks": ["A threshold is the least energy that an electron has to bring for the parts at rest, with no barrier or resonance calculated, and a negative one means that the step gives out energy. Single points in PySCF, in a triple-zeta basis with diffuse functions (quadruple zeta for CCSD(T)), on ωB97X-D3(BJ) structures, with a shared spin–orbit shift and, unless the value is vertical, zero-point energy. A member may never have been made. Each ion has the lowest form that any start reached. Other isomers weren't searched for, and may lie lower. The check that follows covers only the members that are marked as within it. On 16 measured thresholds of dissociative ionisation (of halomethanes, three hydrides and three carbonyls), ωB97M-V is off by a mean of 0.25 eV (2.1%), which passes the limit of 3% that was set beforehand, as do its trends."], "members": [{"member": "e⁻ + SnF → Sn⁺ + F + 2 e⁻", "ωB97M-V": 11.97, "PBE0-D3(BJ)": 11.97, "r²SCAN-D4": 12.23, "B2GP-PLYP-D3(BJ)": 11.96, "CCSD(T)": 12.03}, {"member": "e⁻ + SnF(NH2) → Sn(NH2)⁺ + F + 2 e⁻", "ωB97M-V": 11.82, "PBE0-D3(BJ)": 11.73, "r²SCAN-D4": 11.95, "B2GP-PLYP-D3(BJ)": 11.77, "CCSD(T)": 11.86}, {"member": "e⁻ + SnF(NH2)2 → Sn(NH2)2⁺ + F + 2 e⁻", "ωB97M-V": 11.62, "PBE0-D3(BJ)": 11.5, "r²SCAN-D4": 11.67, "B2GP-PLYP-D3(BJ)": 11.5, "CCSD(T)": 11.66}, {"member": "e⁻ + SnF(NH2)3 → Sn(NH2)3⁺ + F + 2 e⁻", "note": "Sn(NH2)3⁺ keeps 2 imaginary modes, of up to 77i cm⁻¹, which pushing the atoms that way didn't remove.", "ωB97M-V": 11.59, "PBE0-D3(BJ)": 11.45, "r²SCAN-D4": 11.65, "B2GP-PLYP-D3(BJ)": 11.55, "CCSD(T)": 11.7}], "agreement": {"margin": 0.05, "all methods": {"on_each_member's_sign": {"agree": 4, "disagree": 0}, "on_each_pair's_order": {"agree": 5, "disagree": 0, "too_close_to_tell": 1}}, "PBE0-D3(BJ) against ωB97M-V": {"on_each_member's_sign": {"agree": 4, "disagree": 0}, "on_each_pair's_order": {"agree": 5, "disagree": 0, "too_close_to_tell": 1}, "mean_difference": -0.0875, "mean_absolute_difference_as_percent_of_the_mean_size": 0.7, "mean_absolute_difference_in_changes_between_members_as_percent_of_their_mean_size": 33.6}, "r²SCAN-D4 against ωB97M-V": {"on_each_member's_sign": {"agree": 4, "disagree": 0}, "on_each_pair's_order": {"agree": 5, "disagree": 0, "too_close_to_tell": 1}, "mean_difference": 0.125, "mean_absolute_difference_as_percent_of_the_mean_size": 1.1, "mean_absolute_difference_in_changes_between_members_as_percent_of_their_mean_size": 52.2}, "B2GP-PLYP-D3(BJ) against ωB97M-V": {"on_each_member's_sign": {"agree": 4, "disagree": 0}, "on_each_pair's_order": {"agree": 5, "disagree": 0, "too_close_to_tell": 1}, "mean_difference": -0.055, "mean_absolute_difference_as_percent_of_the_mean_size": 0.5, "mean_absolute_difference_in_changes_between_members_as_percent_of_their_mean_size": 25.4}, "CCSD(T) against ωB97M-V": {"on_each_member's_sign": {"agree": 4, "disagree": 0}, "on_each_pair's_order": {"agree": 5, "disagree": 0, "too_close_to_tell": 1}, "mean_difference": 0.0625, "mean_absolute_difference_as_percent_of_the_mean_size": 0.5, "mean_absolute_difference_in_changes_between_members_as_percent_of_their_mean_size": 17.2}}}, {"quantity": "the threshold at 0 K of dissociative attachment, with the electron on what remains, in eV", "methods_and_checks": ["A threshold is the least energy that an electron has to bring for the parts at rest, with no barrier or resonance calculated, and a negative one means that the step gives out energy. Single points in PySCF, in a triple-zeta basis with diffuse functions (quadruple zeta for CCSD(T)), on ωB97X-D3(BJ) structures, with a shared spin–orbit shift and, unless the value is vertical, zero-point energy. A member may never have been made. Each ion has the lowest form that any start reached. Other isomers weren't searched for, and may lie lower. Thresholds of attachment aren't checked against measurements."], "members": [{"member": "e⁻ + SnF → Sn⁻ + F", "ωB97M-V": 3.81, "PBE0-D3(BJ)": 3.57, "r²SCAN-D4": 3.62, "B2GP-PLYP-D3(BJ)": 3.78, "CCSD(T)": 3.66}, {"member": "e⁻ + SnF(NH2) → Sn(NH2)⁻ + F", "ωB97M-V": 4.72, "PBE0-D3(BJ)": 4.48, "r²SCAN-D4": 4.57, "B2GP-PLYP-D3(BJ)": 4.7, "CCSD(T)": 4.66}, {"member": "e⁻ + SnF(NH2)2 → Sn(NH2)2⁻ + F", "ωB97M-V": 3.06, "PBE0-D3(BJ)": 3.01, "r²SCAN-D4": 3.17, "B2GP-PLYP-D3(BJ)": 3.01, "CCSD(T)": 3.01}, {"member": "e⁻ + SnF(NH2)3 → Sn(NH2)3⁻ + F", "ωB97M-V": 3.03, "PBE0-D3(BJ)": 2.97, "r²SCAN-D4": 3.02, "B2GP-PLYP-D3(BJ)": 2.97, "CCSD(T)": 3.03}], "agreement": {"margin": 0.05, "all methods": {"on_each_member's_sign": {"agree": 4, "disagree": 0}, "on_each_pair's_order": {"agree": 5, "disagree": 0, "too_close_to_tell": 1}}, "PBE0-D3(BJ) against ωB97M-V": {"on_each_member's_sign": {"agree": 4, "disagree": 0}, "on_each_pair's_order": {"agree": 5, "disagree": 0, "too_close_to_tell": 1}, "mean_difference": -0.147, "mean_absolute_difference_as_percent_of_the_mean_size": 4.0, "mean_absolute_difference_in_changes_between_members_as_percent_of_their_mean_size": 12.9}, "r²SCAN-D4 against ωB97M-V": {"on_each_member's_sign": {"agree": 4, "disagree": 0}, "on_each_pair's_order": {"agree": 5, "disagree": 0, "too_close_to_tell": 1}, "mean_difference": -0.06, "mean_absolute_difference_as_percent_of_the_mean_size": 3.1, "mean_absolute_difference_in_changes_between_members_as_percent_of_their_mean_size": 17.9}, "B2GP-PLYP-D3(BJ) against ωB97M-V": {"on_each_member's_sign": {"agree": 4, "disagree": 0}, "on_each_pair's_order": {"agree": 5, "disagree": 0, "too_close_to_tell": 1}, "mean_difference": -0.04, "mean_absolute_difference_as_percent_of_the_mean_size": 1.1, "mean_absolute_difference_in_changes_between_members_as_percent_of_their_mean_size": 2.4}, "CCSD(T) against ωB97M-V": {"on_each_member's_sign": {"agree": 4, "disagree": 0}, "on_each_pair's_order": {"agree": 5, "disagree": 0, "too_close_to_tell": 1}, "mean_difference": -0.065, "mean_absolute_difference_as_percent_of_the_mean_size": 1.8, "mean_absolute_difference_in_changes_between_members_as_percent_of_their_mean_size": 7.9}}}]}